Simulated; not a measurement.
{"molecule": "Nb(vinyl)Cl4", "what": "The cross section and rate for the ionisation of tetrachloro(vinyl)niobium by electrons, with its polarisability, in the gas", "formula": "C2H3Cl4Nb", "ligands": {"vinyl": "vinyl"}, "about": "Each species is calculated as one molecule in vacuum, in its lowest form found. Molecules are chosen to fill series, and some have never been made.", "series": ["The ions of NbCl4X, in the gas"], "method": {"structure": "The lowest form found of the neutral, a singlet, from starts that the learned potential OrbMol-v2 proposed. It was relaxed in ωB97X-D3(BJ), in PySCF.", "cross_section": "The binary-encounter-Bethe (BEB) model of Kim and Rudd (Phys. Rev. A 50, 3954), a formula with no fitted constant, on the binding and kinetic energies of Hartree–Fock orbitals from PySCF 2.15.1. Those are in def2-TZVP. The level with the largest share (96%) of the orbital that ωB97X-D3(BJ)'s ion lacks is moved to ωB97M-V's vertical ionisation energy, as is any that lies above that, and the others keep Hartree–Fock's energies, which are often too deep. The rates depend strongly on those levels, so they're rougher than the peak. It's the total over all the ions that a collision gives, but leaves out excitation followed by autoionisation. Orbitals of like energies are listed together. Atoms beyond Ne have that basis uncontracted, and SBKJC core potentials, after Huo and Kim (Chem. Phys. Lett. 319, 576). Ionisation from those cores is left out.", "on_G₀W₀'s_levels": "The same sum, on ωB97X-D3(BJ)'s orbitals in that basis, with their binding energies from PySCF's G₀W₀ (density-fitted, by analytic continuation), and with no level moved. Each estimates a band of the photoelectron spectrum, without spin–orbit coupling, though beyond about 20 eV a real band often breaks up into satellites. Levels that DFT puts deeper than 40 eV only keep DFT's energies, and are marked so. A level's make-up is Löwdin's, in the free atoms' orbitals.", "dipole_and_polarisability": "ωB97M-V without its VV10 term, in PySCF, with all electrons in x2c-TZVPPall and diffuse functions. The polarisability is the electronic part alone, from the dipole in small static fields."}, "checks_against_measurements": ["On 1 measured peak cross section of a transition metal's compound, BEB on Hartree–Fock's levels is off by 0.30 Å² (2.0%), but that is too few to judge. BEB on G₀W₀'s levels is off by 9.7%.", "The rates, and the cross sections away from the peak, aren't checked.", "On 23 measured first photoelectron bands of transition metals' compounds (mostly closed shells), G₀W₀ is off by a mean of 0.25 eV (2.6%) and at most 0.7 eV, which passes the limit of 5% that was set beforehand. Their deeper levels aren't checked.", "On 16 measured polarisabilities (of hydrides, halides, three metallocenes and OsO4), ωB97M-V is off by a mean of 0.31 Å³ (3.6%), which passes the limit of 6% that was set beforehand, as do its trends. It had no case like this one, so this counts as unchecked."], "vertical_ionisation_energy_eV": {"ωB97M-V": 10.18, "PBE0-D3(BJ)": 9.99, "r²SCAN-D4": 9.83, "B2GP-PLYP-D3(BJ)": 10.19, "CCSD(T)": 10.35}, "Hartree–Fock_orbitals_[binding_eV,kinetic_eV,electrons]": [[10.9, 27.8, 2, "moved to the ionisation energy"], [12.0, 30.8, 2], [12.2, 25.6, 2], [12.5, 24.8, 4], [13.1, 26.7, 2], [13.6, 24.1, 4], [14.3, 23.2, 4], [14.9, 21.6, 2], [15.0, 27.9, 2], [15.5, 26.5, 4], [16.6, 32.8, 2], [18.1, 27.2, 2], [21.9, 34.2, 2], [28.9, 39.9, 2], [29.4, 16.7, 4], [30.0, 16.0, 4], [50.3, 45.6, 6], [80.0, 31.3, 2], [306.6, 435.9, 4]], "BEB_cross_section_Å²": {"12 eV": 0.257, "15 eV": 2.05, "20 eV": 6.94, "30 eV": 13.6, "50 eV": 19.0, "70 eV": 20.1, "100 eV": 19.5, "200 eV": 15.4, "500 eV": 8.93, "1000 eV": 5.39}, "its_peak": {"eV": 73, "Å²": 20.1}, "BEB_rate_coefficient_for_Maxwellian_electrons_m³_per_s": {"kT = 2 eV": {"value": 3e-16, "with_the_methods'_highest_and_lowest_ionisation_energies": [2.9e-16, 3.3e-16]}, "kT = 3 eV": {"value": 3.1e-15, "with_the_methods'_highest_and_lowest_ionisation_energies": [3e-15, 3.2e-15]}, "kT = 5 eV": {"value": 2.3e-14, "with_the_methods'_highest_and_lowest_ionisation_energies": [2.3e-14, 2.4e-14]}, "kT = 10 eV": {"value": 1.3e-13, "with_the_methods'_highest_and_lowest_ionisation_energies": [1.3e-13, 1.3e-13]}}, "on_G₀W₀'s_levels": {"G₀W₀_levels_[binding_eV,kinetic_eV,electrons,make-up]": [[10.4, 29.5, 2, "68% C 2p, 27% Cl 3p"], [10.9, 32.3, 2, "52% Cl 3p, 28% C 2p"], [11.3, 25.9, 2, "97% Cl 3p"], [11.6, 25.3, 4, "96% Cl 3p"], [11.9, 26.7, 2, "67% Cl 3p"], [12.6, 24.5, 4, "90% Cl 3p"], [13.1, 23.9, 4, "74% Cl 3p"], [13.6, 22.6, 2, "72% Cl 3p, 26% Nb 4d"], [13.6, 28.3, 2, "71% Cl 3p, 21% Nb 4d"], [14.0, 25.7, 2, "80% Cl 3p"], [14.1, 28.6, 2, "68% Cl 3p, 25% Nb 4d"], [14.9, 32.7, 2, "60% C 2p, 22% H 1s"], [16.3, 27.5, 2, "65% C 2p, 24% H 1s"], [19.4, 34.9, 2, "32% C 2s, 31% H 1s"], [24.6, 41.4, 2, "63% C 2s"], [24.7, 16.4, 4, "90% Cl 3s"], [25.2, 15.9, 4, "88% Cl 3s"], [44.7, 45.3, 6, "97% Nb 4p", "DFT's"], [70.1, 31.3, 2, "97% Nb 4s", "DFT's"], [280.3, 435.4, 4, "99% C 1s", "DFT's"]], "BEB_cross_section_Å²": {"12 eV": 0.489, "15 eV": 3.49, "20 eV": 9.3, "30 eV": 16.9, "50 eV": 22.6, "70 eV": 23.5, "100 eV": 22.5, "200 eV": 17.5, "500 eV": 10.0, "1000 eV": 6.03}, "its_peak": {"eV": 69, "Å²": 23.5}, "BEB_rate_coefficient_for_Maxwellian_electrons_m³_per_s": {"kT = 2 eV": 4.7e-16, "kT = 3 eV": 4.5e-15, "kT = 5 eV": 3.2e-14, "kT = 10 eV": 1.7e-13}, "agreement": "Its first level, at 10.44 eV, is 2% above ωB97M-V's vertical ionisation energy. Its peak is 17% above that on Hartree–Fock's levels, and its rate at kT = 3 eV is 46% above theirs."}, "in_ωB97M-V": {"dipole_moment_D": 1.63, "mean_polarisability_Å³": 19.5}, "atoms_in_ωB97X-D3(BJ)_Å": "Nb 0.000 0.000 0.000; C -0.321 0.887 -2.883; C 0.297 0.014 -2.094; H -0.874 1.738 -2.496; H -0.306 0.777 -3.965; H 0.827 -0.830 -2.528; Cl -2.070 0.452 0.793; Cl -0.498 -2.213 -0.420; Cl 1.715 -0.539 1.370; Cl 0.601 2.219 -0.077", "run_times": ["ωB97X-D3(BJ) relaxations of a neutral species, with its vibrations, and its single points in four functionals and with spin–orbit coupling, and its ions at that structure, its Hartree–Fock orbitals and its dipole in small fields, in PySCF (10 atoms): 1,768 s on 8 vCPUs (AMD EPYC).", "ωB97X-D3(BJ) single points of a neutral and its cation, with the neutral's Hartree–Fock orbitals and G0W0 levels, in PySCF (10 atoms): 105 s on 8 vCPUs (Intel Xeon)."]}